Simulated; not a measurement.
{"what": "Modifying a surface, as before an etch: added Cl, on W(110), with half a layer of O in threefold hollows (2×1)", "coverage": "12 Cl atoms in the cell, which is 10.6 per nm², or 3/4 for each (1×1) cell of the unreconstructed face", "series": "The coverage changes, through 4, 8, 12 and 16 in the cell.", "method": "Plane-wave PAW DFT in our DFT code, with a smooth cutoff centred on 570 eV, a Γ-centred 3×3 mesh, a dipole correction, and Gaussian smearing of 0.2 eV, extrapolated to zero. Slabs and gases were relaxed in r²SCAN+rVV10. RPBE and rev-vdW-DF2 are single points on the r²SCAN+rVV10 structures and lattice, and of those only rev-vdW-DF2 has dispersion. The cell keeps the untreated lattice, so a modified layer can be strained. Energies have no zero-point, thermal or spin–orbit terms, and none is a barrier. Each slab's energy had a search for lower electronic states, spin-polarised ones included. Each gas is the lowest of a few shapes, in each functional's own lowest spin, which needn't be the measured ground state.", "starting_surface": "W₆₄O₈, over 113.1 Å². The slab was cut from the bulk crystal, with 4 atomic layers. The lowest 2 are held at the bulk's places.", "search": "Basin hopping with short anneals, on the learned potentials PET-MAD-XS and PET-MAD-S (1.6), which have no spin, tried 13,994 structures, with the added atoms on the surface, in its bonds and beneath it. From the lowest, 200 more were tried on another learned potential. In at least one round the lowest there didn't count, as part of its layer had come off or stood too high. The lowest structures on like materials, at a neighbouring coverage (after a further search) and with other added elements were also tried here, first on a learned potential. The surface's own atoms could move, but none was added or lost. A structure didn't count if a molecule had come off, if two like added atoms had bonded, if one lay among the held atoms, or if it stood over 6 Å above the starting top. DFT calculated 20 of them and relaxed 3, with PET-MAD-S choosing the optimiser's steps. DFT ranked them without spin, apart from the few that had a search for lower states, and then tried 19 of the others again with spin. The lowest in this cell needn't be the real surface's form, nor one that it can reach.", "known_errors": "This kind's check against measurements passed for structures, and missed for energies and levels. In r²SCAN+rVV10, 25 bond lengths of adatoms on metals, Si and Ge were off by a mean 1.3% (0.03 Å), and the commonest site was right in all 30 layers, though for I on Ni(100) the lowest structure was a rebuilt one, and not the measured overlayer. It overbound H, O, Cl and I on metals by a mean 12% of the bond to the free atom (0.41 eV in 14 cases, against a mark of 8%), and by 28% in the four with a halogen. On those 14, rev-vdW-DF2 erred by 12% and RPBE by 5%. They take the lowest calculated coverage, which can be below the measured one. In r²SCAN+rVV10, eight changes of a work function, ionisation energy or electron affinity were off by a mean 38% (0.51 eV, against a mark of 25%), and 11 of 12 measured signs were right. The largest error was 87% (2.6 eV), for O on diamond, where the search found a rebuilt layer that the real surface needn't have. Against nine measured enthalpies of reactions among main-group gases, the bare electronic energies were off by a mean 2% (0.16 eV) in r²SCAN+rVV10, 8% in RPBE, 5% in rev-vdW-DF2 and 2% in HSE06. Against four of tungsten's fluorides, which also lack spin–orbit coupling, r²SCAN+rVV10 overbound by a mean 7% (0.9 eV). Removal energies haven't been checked against measurements, and aren't etch rates. They can jump by several eV between coverages, with how well the hole heals. Of about 1,600 whose remaining atoms another calculation also reached, a fifth were over 10% lower with the rest in its lowest known form. RPBE's removal energies can be far below the others'. In one test each on Si, TiN and HfO₂, relaxing the slabs in RPBE at its own volume raised them by 1, 5 and 19% (up to 0.65 eV), which closed under a fifth of that difference. A second search, twice as hard and from another seed, ended over 0.05 eV a cell above or below the first in 3 of 78 plain overlayers, and in 33 of 76 rebuilt layers. Those 33 differed by a median 3% of the mean reaction energy (0.04 eV), and four by over 10%. On the same structures and one k-point, VASP differed from our DFT code by a mean 0.7% in both 173 reaction energies (0.01 eV) and 100 removal energies (0.03 eV). Lower structures can still have been missed. A rebuilt layer's shift of levels depends on the structure that its search ended in, which all the methods share. In 76 such layers a second search moved it by a mean 22% (0.24 eV) in r²SCAN+rVV10, and by up to 2 eV, with a change of sign. It moved 78 plain overlayers' shifts by a mean 4%, and seven of those by 0.05 to 0.5 eV.", "lowest_structure_in_r²SCAN+rVV10": "Back bonds broken in the cell: 9. Added atoms that lie beneath a neighbour: 0. The starting surface's adsorbed O counts among its own atoms, so an O's hop to another site also breaks back bonds. Atoms other than H, N, O, S and halogens that lie over 1.2 Å from the starting places that they best match: 1 W (up to 6.4 Å; 1 lifted by over 1.5 Å, and at most 4.1). New bonds among the surface's own atoms: 3 W–O.", "reaction_energies_eV (negative is downhill)": [{"reaction": "1/2 Cl₂(g) → Cl(surface)", "mean_from_the_starting_surface": {"r²SCAN+rVV10": -1.76, "RPBE": -1.09, "rev-vdW-DF2": -1.57}, "methods_on_its_sign": "they agree", "mean_from_8_to_12_in_the_cell": {"r²SCAN+rVV10": -0.9, "RPBE": -0.68, "rev-vdW-DF2": -0.83}}, {"reaction": "Cl(g) → Cl(surface)", "mean_from_the_starting_surface": {"r²SCAN+rVV10": -3.07, "RPBE": -2.38, "rev-vdW-DF2": -2.99}, "methods_on_its_sign": "they agree"}, {"reaction": "HCl(g) → Cl(surface) + 1/2 H₂(g)", "mean_from_the_starting_surface": {"r²SCAN+rVV10": -0.8, "RPBE": -0.18, "rev-vdW-DF2": -0.71}, "methods_on_its_sign": "they agree"}], "taking_off_an_atom": {"about": "The energy to take one atom of the surface into the gas, alone or with ligands from within 5 Å. PET-MAD-S ranked up to 12 unlike atoms that have enough within that reach, mostly with only their own and the nearest others, and DFT relaxed what the easiest of those left behind. That had no further search, so each value is an upper bound on its reaction's energy in this cell. A lone atom was taken from a modified site. Bonds and moves are net changes, since a like atom can drop into the hole. Only these products were tried.", "from_the_starting_surface": [{"leaves_as": "W(g)", "its_unpaired_electrons_in_r²SCAN+rVV10": 6, "energy_eV": {"r²SCAN+rVV10": 9.83, "RPBE": 8.73, "rev-vdW-DF2": 10.1}, "methods_on_the_sign": "they agree", "bonds_cut": {"W–W": 6, "W–O": 1}, "atoms_tried": 2, "largest_move_of_the_rest_Å": 0.37}]}, "the_modified_layer": {"about": "All in r²SCAN+rVV10, as means over each group. For the surface's own atoms, two numbers are the values before and after the modification. Bonds are judged by distance. A back bond joins two of the starting surface's atoms, other than H and terminal groups, and counts as broken once it's 25% longer or another atom has gone into it. ICOHP (more negative for a stronger covalent bond, and not a bond energy) and the bond order ICOBI come from our DFT code's own, still provisional projection, and compare only between bonds of the same elements. Bader's charges are left out where their basins are in doubt. Löwdin's depend on the projection, and show only trends.", "added_atoms": [{"atoms": "5 Cl, bonded to 1 W", "height_over_those_Å": 0.55, "Bader_charge_e": -0.48, "Löwdin_charge_e": -0.24, "Cl–W": {"length_Å": 2.318, "ICOHP_eV": -4.7, "ICOBI": 0.85}}, {"atoms": "4 Cl, bonded to 3 W", "height_over_those_Å": 1.91, "Bader_charge_e": -0.5, "Löwdin_charge_e": -0.11, "Cl–W": {"length_Å": 2.543, "range_Å": [2.45, 2.7], "ICOHP_eV": -2.18, "ICOBI": 0.31}}, {"atoms": "3 Cl, bonded to 2 W", "height_over_those_Å": 1.85, "Bader_charge_e": -0.52, "Löwdin_charge_e": -0.2, "Cl–W": {"length_Å": 2.492, "range_Å": [2.39, 2.66], "ICOHP_eV": -2.64, "ICOBI": 0.38}}], "lowest_and_highest_added_atom_over_the_starting_top_Å": [0.41, 5.18], "mean_distance_to_the_nearest_like_added_atom_Å": {"Cl": 3.13}, "the_surface's_atoms": [{"atoms": "10 W, bonded to 1 Cl of the added atoms", "rise_Å": -0.02, "Bader_charge_e": [0.57, 0.78], "change_of_Löwdin_charge_e": 0.06, "back_bonds_an_atom": {"before": 7.7, "kept": 7.2, "broken": 0.5, "new": {"W": 0.4, "O": 0.1}}, "kept_back_bonds": {"to": "O, W", "length_Å": [2.592, 2.575], "ICOHP_eV": [-2.67, -2.71], "ICOBI": [0.52, 0.504]}}, {"atoms": "4 W, bonded to 2 Cl of the added atoms", "rise_Å": 0.03, "Bader_charge_e": [0.45, 0.7], "change_of_Löwdin_charge_e": 0.06, "back_bonds_an_atom": {"before": 7.2, "kept": 6.8, "broken": 0.5, "new": {"W": 0.5}}, "kept_back_bonds": {"to": "O, W", "length_Å": [2.628, 2.651], "ICOHP_eV": [-2.65, -2.51], "ICOBI": [0.541, 0.499]}}, {"atoms": "1 lifted W, bonded to 5 Cl of the added atoms", "rise_Å": 4.06, "Bader_charge_e": [0.38, 2.63], "change_of_Löwdin_charge_e": 1.03, "back_bonds_an_atom": {"before": 7.0, "kept": 1.0, "broken": 6.0}, "kept_back_bonds": {"to": "O", "length_Å": [2.038, 1.839], "ICOHP_eV": [-4.44, -7.86], "ICOBI": [0.547, 1.16]}}], "broken_back_bonds_in_the_cell": 9}, "levels_eV": {"work_function_before_and_after": {"r²SCAN+rVV10": [5.13, 6.19], "RPBE": [4.84, 5.94], "rev-vdW-DF2": [5.27, 6.22]}, "its_change": {"r²SCAN+rVV10": 1.06, "RPBE": 1.09, "rev-vdW-DF2": 0.96}}, "other_structures": {"others_that_r²SCAN+rVV10_relaxed_to_within_0.01_to_0.2_eV_a_cell": 0}, "structure": {"about": "Relaxed in r²SCAN+rVV10, in Cartesian Å, and without its 32 deepest atoms.", "cell": [[10.951, 0.0, 0.0], [-3.65, 10.325, 0.0], [0.0, 0.0, 27.0]], "added": ["Cl 8.40 5.46 15.04", "Cl -0.09 5.08 13.06", "Cl 8.22 3.14 12.83", "Cl -1.82 7.68 12.72", "Cl 6.36 5.97 12.68", "Cl 2.55 5.62 10.88", "Cl 1.45 8.66 10.65", "Cl 9.41 0.97 10.62", "Cl 6.95 8.50 10.57", "Cl 0.36 3.37 10.56", "Cl 5.92 3.67 10.44", "Cl 3.85 1.34 10.26"], "others": ["W 8.60 5.43 12.72", "O 8.64 5.27 10.89", "O 1.24 0.71 9.91", "O 5.21 6.27 9.87", "O 4.14 8.75 9.85", "O -0.28 6.16 9.84", "O -1.34 8.58 9.81", "O 6.67 1.01 9.80", "W 9.09 5.17 8.90", "W 7.08 10.30 8.76", "W 3.80 5.49 8.75", "W 1.02 5.23 8.74", "W 1.61 2.27 8.74", "W 9.76 2.62 8.71", "W 7.16 2.64 8.69", "W 2.72 7.89 8.68", "W 8.05 0.08 8.67", "O 2.65 3.91 8.67", "W 5.49 7.87 8.66", "W 0.06 7.77 8.66", "W 6.47 5.25 8.66", "W -1.05 10.23 8.64", "W 5.28 0.13 8.63", "W -2.74 7.76 8.61", "W -0.03 3.87 6.55", "W 5.48 3.91 6.51", "W 2.77 3.85 6.51", "W 0.88 1.28 6.51", "W -0.90 6.44 6.49", "W 6.34 1.33 6.48", "W 3.62 1.29 6.47", "W 1.83 6.45 6.47", "W 8.21 3.90 6.47", "W 3.62 9.06 6.47", "W 9.08 1.31 6.46", "W 4.58 6.47 6.46", "W -1.85 9.02 6.45", "W 7.33 6.46 6.44", "W 6.38 9.06 6.43", "W 0.90 9.04 6.43"]}, "second_search": {"method": "A random sample of series was searched again, twice as hard and from another seed, with the same DFT. The rest of this record is the first search's.", "lowest_structure_in_r²SCAN+rVV10": "Back bonds broken in the cell: 12. Added atoms that lie beneath a neighbour: 2. The starting surface's adsorbed O counts among its own atoms, so an O's hop to another site also breaks back bonds. Atoms other than H, N, O, S and halogens that lie over 1.2 Å from the starting places that they best match: 2 W (up to 5.4 Å; 2 lifted by over 1.5 Å, and at most 4.8). New bonds among the surface's own atoms: 2 W–O.", "mean_energy_of 1/2 Cl₂(g) → Cl(surface), eV": {"r²SCAN+rVV10": -1.76, "RPBE": -1.15, "rev-vdW-DF2": -1.58}, "change_of_the_work_function_eV": {"r²SCAN+rVV10": 0.57, "RPBE": 0.57, "rev-vdW-DF2": 0.42}}, "run_times": ["r²SCAN+rVV10 relaxation of the starting surface in our DFT code, with other functionals' single points (72 atoms): 5,032 s on 16 vCPUs (Intel Xeon).", "r²SCAN+rVV10 relaxations of a gas in our DFT code, with other functionals' single points, 8 runs (1 to 6 atoms): 29 to 619 s each on 8 vCPUs (AMD EPYC, Intel Xeon).", "relaxations with the treatment undone, on the learned potential PET-MAD-S (1.6): 14 s on 32 vCPUs (AMD EPYC).", "r²SCAN+rVV10 relaxations of the surfaces that products leave behind, in our DFT code, with other functionals' single points, 3 runs (71 to 79 atoms): 1,693 to 2,960 s each on 32 vCPUs (AMD EPYC 9755, Intel Xeon, Intel Xeon 6975P-C).", "basin hopping on the learned potentials PET-MAD-XS and PET-MAD-S (1.6), 5 runs (84 atoms): 1,526 to 2,863 s each on 16 vCPUs (AMD EPYC, Intel Xeon).", "random changes to structures, with no calculation, 2 runs: 5 to 6 s each on 4 vCPUs (Intel Xeon).", "relaxations with a learned potential, and not DFT, 6 runs (84 atoms): 1 to 30 s each on one shared H100.", "r²SCAN+rVV10 relaxations of a coverage's candidates in our DFT code, with other functionals' single points, 4 runs (84 atoms): 6,628 to 16,127 s each on 32 vCPUs (AMD EPYC 9755, Intel Xeon).", "a look for atoms to remove, on the learned potential PET-MAD-S (1.6): 106 s on 32 vCPUs (AMD EPYC 9755)."]}